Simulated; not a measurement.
{"formula": "Cu2CdSnTe2Se2", "space_group": "Fmm2", "property": "Seebeck coefficient against doping and temperature", "of": {"carriers": "holes"}, "method": {"name": "Boltzmann equation at a constant relaxation time, on r²SCAN's bands with spin–orbit coupling and without rVV10", "program": "The DFT code and BoltzTraP2 26.3.1", "known_error": "In our tests on six undoped semimetals at 300 K, it had the wrong sign in four, and missed the measured coefficients by 9 to 177 μV/K. In later tests with the DFT code on ScAs and WSi₂, whose bands overlap by over 1 eV, it had the right signs, and missed their small coefficients by up to 7 μV/K. In our tests on 18 doped crystals with gaps under 1 eV in r²SCAN, it missed 76 measured coefficients by 24 μV/K in the median, and nine in ten by under 100."}, "notes": ["BoltzTraP2 interpolated the bands from 273 k-points that symmetry leaves distinct, and misses further points near the edges by about 2 meV.", "Each mass is that of one parabolic band with as many holes and the same conductivity or Seebeck coefficient. Those are of the holes alone, and count the undoped crystal's own among them.", "The values without an axis are for grains of all orientations side by side.", "While one sign of carrier conducts, the coefficient depends on how the relaxation time changes with energy, and not on its length. The second set of values has scattering in proportion to the density of states, which in doped crystals missed measurements by more, nearly always falling short, and sometimes had the wrong sign. Among undoped semimetals it had the measured sign in CoSi, NbP, NbAs, TaAs and ScAs, but on r²SCAN's bands not in Fe₂VAl.", "Doping only moves the Fermi level in the static crystal's bands, which is crude at 10²¹ per cm³. Phonon drag and polarons are left out, and whether the crystal can be so doped or so heated isn't calculated.", "The remaining notes are on the crystal's structure and ground state.", "r²SCAN+rVV10 puts Cu's and Ag's filled d levels too high, so such a compound's gap is typically 0.6 to 1.1 eV too narrow, and can close."], "caution": "Some of these results are doubtful; see the notes after them.", "structure": {"cell": {"a": 8.509, "b": 8.541, "c": 11.839}, "sites": [["Cu", "8b", 0.25, 0.25, 0], ["Cd", "4a", 0, 0, 0.2267], ["Sn", "4a", 0, 0, 0.7333], ["Te", "8c", 0, 0.2505, 0.881], ["Se", "8d", 0.242, 0, 0.5982]], "relaxed_in": "r²SCAN+rVV10", "starting_structure": "a calculated one from the Open Quantum Materials Database"}, "values": {"net_doping_per_cm3": [1e+18, 1e+19, 1e+20, 1e+21], "seebeck_coefficient_microvolt_per_K": {"300 K": [-11, 46, 96, 47], "600 K": [-32, -5, 133, 93], "900 K": [-31, -18, 102, 127]}, "seebeck_coefficient_with_scattering_by_density_of_states_microvolt_per_K": {"300 K": [-83, -79, 19, 4], "600 K": [-83, -85, -50, 13], "900 K": [-75, -77, -79, 11]}, "seebeck_coefficient_by_axis_microvolt_per_K": {"a": {"300 K": [36, 90, 96, 46], "600 K": [13, 44, 147, 94], "900 K": [11, 27, 137, 127]}, "b": {"300 K": [-81, -50, 94, 58], "600 K": [-97, -84, 86, 110], "900 K": [-90, -82, 30, 150]}, "c": {"300 K": [-5, 57, 98, 42], "600 K": [-29, -1, 134, 80], "900 K": [-32, -18, 98, 112]}}, "conductivity_over_relaxation_time_1e18_per_ohm_m_s": {"300 K": [1.5, 1.5, 4.6, 32], "600 K": [3.3, 3.2, 4.9, 32], "900 K": [5.9, 5.8, 6.3, 30]}, "conductivity_over_relaxation_time_by_axis_1e18_per_ohm_m_s": {"a": {"300 K": [1.8, 2.1, 7.8, 50], "600 K": [4.1, 4.2, 7.7, 50], "900 K": [7.3, 7.2, 9.1, 48]}, "b": {"300 K": [1.3, 1.1, 1.8, 18], "600 K": [3.0, 2.7, 2.5, 18], "900 K": [5.2, 5.0, 4.2, 18]}, "c": {"300 K": [1.2, 1.3, 4.3, 29], "600 K": [2.9, 2.8, 4.5, 27], "900 K": [5.2, 5.1, 5.6, 25]}}, "undoped_seebeck_coefficient_microvolt_per_K": {"300 K": -18, "600 K": -35, "900 K": -33}, "undoped_seebeck_coefficient_with_scattering_by_density_of_states_microvolt_per_K": {"300 K": -82, "600 K": -82, "900 K": -75}, "undoped_seebeck_coefficient_by_axis_microvolt_per_K": {"a": {"300 K": 28, "600 K": 10, "900 K": 9}, "b": {"300 K": -83, "600 K": -98, "900 K": -91}, "c": {"300 K": -12, "600 K": -32, "900 K": -33}}, "undoped_conductivity_over_relaxation_time_1e18_per_ohm_m_s": {"300 K": 1.5, "600 K": 3.4, "900 K": 5.9}, "undoped_conductivity_over_relaxation_time_by_axis_1e18_per_ohm_m_s": {"a": {"300 K": 1.8, "600 K": 4.1, "900 K": 7.3}, "b": {"300 K": 1.4, "600 K": 3.0, "900 K": 5.2}, "c": {"300 K": 1.2, "600 K": 2.9, "900 K": 5.2}}, "undoped_carriers_of_each_sign_per_cm3": {"300 K": 7.9e+18, "600 K": 2.1e+19, "900 K": 4.4e+19}, "fermi_level_below_the_valence_band_top_eV": {"300 K": [0.0, 0.02, 0.1, 0.33], "600 K": [-0.03, -0.01, 0.07, 0.31], "900 K": [-0.06, -0.05, 0.03, 0.28]}, "conductivity_mass_in_electron_masses": {"300 K": [0.46, 0.48, 0.62, 0.87], "600 K": [0.61, 0.62, 0.68, 0.89], "900 K": [0.73, 0.73, 0.76, 0.93]}, "seebeck_mass_in_electron_masses": {"300 K": [0.61, 0.63, 0.79, 1.6], "600 K": [0.83, 0.84, 0.94, 1.7], "900 K": [1.1, 1.1, 1.2, 1.7]}, "highest_power_factor_over_relaxation_time_1e10_W_per_m_K2_s": {"300 K": 7.2, "600 K": 27, "900 K": 49}, "doping_at_that_power_factor_per_cm3": {"300 K": 1e+21, "600 K": 1e+21, "900 K": 1e+21}, "seebeck_coefficient_at_that_power_factor_microvolt_per_K": {"300 K": 47, "600 K": 93, "900 K": 127}, "with_a_coefficient_of_at_least_100_microvolt_per_K": {"highest_power_factor_over_relaxation_time_1e10_W_per_m_K2_s": {"300 K": 4.1, "600 K": 25}, "doping_at_that_power_factor_per_cm3": {"300 K": 9e+19, "600 K": 7e+20}, "seebeck_coefficient_at_that_power_factor_microvolt_per_K": {"300 K": 100, "600 K": 100}}, "overlap_of_these_bands_eV": 0.05}, "ground_state": {"method": "r²SCAN+rVV10", "program": "dft", "energy_above_hull_meV_per_atom": 32, "magnetic_order": "none"}, "notes_on_the_results": {"notes": ["The undoped crystal's own electrons and holes change the coefficient by 10 μV/K or more up to 10¹⁹ per cm³ at 300 K, up to 10²⁰ at 600 K and up to 10²⁰ at 900 K, and the second set's often at heavier doping and lower temperature too. Those values, of which some even have their sign reversed, hang on the overlap, and on giving electrons and holes the same relaxation time. r²SCAN can close a real gap. HSE06 gives these bands a gap of 0.39 eV.", "The bands have an overlap of 0.05 eV, against a gap or overlap of under 0.05 eV without spin–orbit coupling. A narrow gap or an overlap can change much with the method, and these results with it.", "Within 0.3 eV of their top, the valence bands have maxima at a point near k = (0, 0.06, 0) (2 valleys, in one spin–orbit branch). Here k is in the reciprocal axes of the conventional cell. Valleys with a barrier of under 15 meV between them count as one. Where the coupling parts the spins, a valley that is named for a point may lie beside it.", "If the real crystal has a gap, even HSE06 may leave it too narrow or closed, since the structure was relaxed without one, which can move the bonds that set it.", "The undoped values hang on the overlap, and the coefficient above all on the assumption that electrons and holes have the same relaxation time.", "The highest power factor is sought among the dopings of 10¹⁷ to 10²¹ per cm³ that give the coefficient the carriers' own sign, and leave the Fermi level within 0.5 eV of the overlap. At 300, 600 and 900 K it is still rising at one of those limits. At 300 and 600 K its coefficient is under 100 μV/K in size, so the carriers' own conduction of heat would leave a poor thermoelectric."]}, "run_times": {"this_property": ["r²SCAN single point, 2 runs (8 atoms): 23 s (4×4×4 k-mesh) and 77 s (432 k-points) on 4 vCPUs (AMD EPYC).", "r²SCAN single point with band energies, 2 runs (8 atoms, 200 k-points): 20 s (bands at 194 k-points) and 41 s (bands at 552 k-points) on 16 vCPUs (AMD EPYC).", "r²SCAN single point with band energies (8 atoms, 200 k-points, bands at 15 k-points): 30 s on 4 vCPUs (AMD EPYC).", "r²SCAN+SOC single point with band energies, 4 runs (8 atoms, 245 k-points): from 39 s (bands at 33 k-points) to 89 s (bands at 112 k-points) on 16 vCPUs (AMD EPYC), summing to 4.1 min.", "BoltzTraP2, band interpolation and Boltzmann transport (8 atoms, 10 bands, 273 irreducible k-points): 14 s on 4 vCPUs (AMD EPYC).", "BoltzTraP2, band interpolation and search for valleys (8 atoms, 10 bands, 273 irreducible k-points): 13 s on 4 vCPUs (AMD EPYC).", "Together these used 92 vCPU-minutes."]}}